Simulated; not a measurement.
{"what": "The least recoil energy that knocks GeCl off a surface, as in sputtering and in the ion step of plasma atomic layer etching", "surface": "Si₀.₅Ge₀.₅(100)-(2×1), with one H on each dimer atom, then modified (H replaced by Cl: 6 in the cell, or 4.9 per nm²)", "kick": "It's given to the group GeCl, led by its Ge, along the outward normal. All its atoms get the same velocity, whereas a real collision usually hits one. Of a recoil of the Ge alone, only 67% would be the motion of the group as a whole, so its threshold could be quite different.", "series": "Other records change the material, its ending, the modifier, its coverage, the kicked atoms or the angle.", "method": "Born–Oppenheimer molecular dynamics in plane-wave PAW DFT, with r²SCAN in VASP, a cutoff of 400 eV and no dipole correction. It has a shifted 2×2 mesh, Gaussian smearing of 0.08 eV, whose free energy it follows, and the PAW files Cl, Ge, H and Si.", "search": "The kicked atoms are given one common velocity, and the rest start still, at 0 K. Velocity Verlet moves them on VASP's forces, with no thermostat and a time step that keeps each move under about 0.1 Å. As bonds stretch, the electrons are solved again from spin-polarised starts, and a lower state is taken. A trial near the threshold then goes back to about where that state became the lower. The energy that it still gains is added to the outward motion of the kicked atoms and their ligands. A trial ends once the leading atom has turned back, or has come clear, with whatever it carries, by 2.5 Å more than the covalent radii's sum and at least 4 Å, or by 0.8 Å less once it's over the whole slab and pulled by under 0.2 eV/Å. One that does neither in 1.6 ps or 700 steps, or that nears the slab's next image, counts as not leaving. One that is clear counts as leaving if it has energy to spare. That is its kinetic energy along the normal, less the binding that remains and the numerical drift of the total energy, of which a hot molecule, or one with atoms that weren't kicked, is charged only its rise's share. The binding comes from the slab and the fragment calculated apart, each neutral and as it stands. Kicks are tried until one that takes it off and one that doesn't lie within 6%. That assumes that a stronger kick never does less, which can fail where the atom runs into others or can take them with it. Where that seemed likely, a weaker kick was tried too.", "limits": "This is one site and one direction, and counts only the first flight. What leaves is taken to be neutral, and the electrons stay in their lowest state that was found. Their total spin is free to change, which a real flight may be too quick for, and would then cost more. There are no vibrations, which would spread the threshold, and no spin–orbit coupling, which would lower it for a heavy open-shell atom. It isn't the ion energy at which sputtering begins, since an ion passes on only part of its energy, and that has to be turned outwards.", "check_against_measurements": "Three thresholds in r²SCAN were checked against electron-beam damage. A threshold's largest part is the energy to free an atom, which was checked by 24 elements' cohesive energies, without zero-point or spin–orbit terms. In r²SCAN those are a mean of 0.36 eV (6%) off, and the differences between elements 0.51 eV (25%), of which 94% have the right sign. The three thresholds meet the marks that were set beforehand, and those differences miss theirs, of 20%. Neither check has a surface of this sort, so it's unchecked.", "slab": "Cl₆Ge₂₈H₁₈Si₂₈, over 122 Å². The slab was cut from the bulk crystal, with 7 atomic layers and an H-capped back. The lowest 2 layers and their H are held. Of the surface before its modification: The alloy is one random arrangement, with each layer half Ge and every dimer Si–Ge, whereas Ge gathers at a real face. The modified layer is the lowest, in r²SCAN+rVV10 in our DFT code, of those that learned potentials proposed after 6,074 trial structures. A plasma leaves a layer that is less ordered, and often thicker. Its lattice is r²SCAN+rVV10's, from our DFT code. Its free atoms were relaxed in r²SCAN in VASP, to a largest force of 0.04 eV/Å.", "threshold_in_r²SCAN": {"eV": 6.83, "between_eV": [6.671, 7.038], "found": "where the spare energy vanishes, by interpolation", "the_Ge_leaves_just_above_it_as": "GeCl", "ratio_to_the_frozen_removal_energy": 1.34}, "the_kicked_atoms": {"about": "In r²SCAN, before the kick. Bonds are judged by distance, up to 1.25 times the covalent radii's sum, but none is counted between a compound's cations, and only one for an H on a non-metal. Bader's charges scatter by about 0.1 e between like atoms, and divide a bond between the host's own atoms unreliably.", "kicked_mass_Da": 108.1, "depth_of_the_Ge_under_the_highest_atom_Å": 2.06, "bonds_to_the_rest_Å": {"Ge–Ge": [2.44, 2.45], "Ge–Si": [2.47]}, "bonds_within_the_group_Å": {"Ge–Cl": [2.17]}, "Bader_charges_e": {"the_kicked_Ge": 0.39, "the_whole_group": -0.13, "mean_of_the_atoms_that_hold_it": {"Ge": -0.2, "Si": 0.85}}, "the_slab's_gap_on_these_k_points_eV": 1.53}, "frozen_removal_energy": {"about": "The energy to take the kicked atoms far away with every atom frozen, theirs and the slab's, as single points on the r²SCAN structure. The slab and the free atoms are each neutral, and each the lowest that a few starting spins led to. The other methods start from r²SCAN's electronic states, and only rVV10 has long-range dispersion. Nothing relaxes, so it's more than a desorption energy.", "eV": {"r²SCAN": 5.09, "r²SCAN+rVV10": 5.36, "PBEsol": 5.02, "RPBE": 4.08, "HSE06": 5.13}, "the_methods": "agree that it costs energy", "spread_eV": 1.28, "spread_%_of_r²SCAN's": 25.1, "moments_in_r²SCAN_μB": {"free GeCl": 1, "the slab that is left": 1.0}}, "trials_in_r²SCAN": [{"kick_eV": 6.671, "outcome": "GeCl comes clear, but would fall back", "after_fs": 293, "steps_calculated": 154, "highest_rise_of_the_group's_centre_Å": 3.9, "kinetic_energy_along_the_normal_eV": 0.08, "binding_that_remains_eV": 0.23, "spare_eV": -0.15, "gained_by_changes_of_spin_state_eV": 0.07, "drift_of_the_total_energy_%_of_the_kick": -0.3}, {"kick_eV": 7.038, "outcome": "GeCl leaves", "after_fs": 241, "steps_calculated": 118, "highest_rise_of_the_group's_centre_Å": 4.12, "kinetic_energy_along_the_normal_eV": 0.4, "binding_that_remains_eV": 0.2, "spare_eV": 0.2, "gained_by_changes_of_spin_state_eV": 0.07, "drift_of_the_total_energy_%_of_the_kick": 0.1}, {"kick_eV": 7.425, "outcome": "GeCl leaves", "after_fs": 214, "steps_calculated": 106, "highest_rise_of_the_group's_centre_Å": 4.26, "kinetic_energy_along_the_normal_eV": 0.83, "binding_that_remains_eV": 0.21, "spare_eV": 0.62, "gained_by_changes_of_spin_state_eV": 0.05, "drift_of_the_total_energy_%_of_the_kick": 0.2}], "the_slowest_flight_that_left": {"about": "In r²SCAN, after the kick of 7.038 eV. The rise, the kinetic energy and the pull are along the normal, for the centre of mass of the kicked atoms with any ligands that hung on them, less any that have broken away. Their moment is that within the PAW spheres, which hold only part of it.", "columns": ["fs", "rise_Å", "kinetic_energy_eV", "the_cell's_potential_energy_eV", "pull_back_eV_per_Å", "moment_μB"], "rows": [[16.19, 0.56, 6.11, 0.9, 3.0, 0.0], [31.59, 1.03, 4.44, 2.37, 3.85, 0.0], [51.39, 1.53, 2.91, 3.57, 2.05, 0.22], [75.59, 2.03, 2.09, 4.17, 1.14, 0.1], [101.99, 2.51, 1.57, 4.44, 1.04, 0.0], [134.99, 3.01, 1.06, 4.99, 0.97, 0.0], [176.79, 3.52, 0.62, 5.57, 0.74, 0.0], [227.39, 4.01, 0.43, 5.54, 0.28, 0.34]], "hardest_pull_eV_per_Å": 3.86, "at_a_rise_of_Å": 1.09, "as_GeCl_comes_clear": {"angle_from_the_normal_deg": 30, "kinetic_energy_of_its_sideways_motion_eV": 0.14, "kinetic_energy_of_its_rotation_and_vibration_eV": 0.13, "kinetic_energy_of_the_slab_eV": 0.81, "largest_move_of_an_atom_of_the_slab_Å": 1.22}}, "tests_of_the_method": {"The frozen removal energy in r²SCAN on a Γ-centred 3×3 mesh": {"eV": 5.09, "difference_eV": 0.0, "difference_%": 0.0}}, "structure": {"about": "In Å, with atoms counted from 0.", "cell": [[11.067, 0.0, 0.0], [0.0, 11.067, 0.0], [0.0, 0.0, 25.2]], "symbols": ["Si", "Si", "Ge", "Si", "Ge", "Si", "Ge", "Ge", "Ge", "Si", "Ge", "Si", "Si", "Si", "Ge", "Ge", "H", "H", "H", "H", "H", "H", "H", "H", "H", "H", "H", "H", "H", "H", "H", "H", "Si", "Ge", "Ge", "Si", "Ge", "Si", "Si", "Ge", "Si", "Ge", "Si", "Ge", "Si", "Ge", "Ge", "Si", "Ge", "Si", "Si", "Ge", "Si", "Ge", "Ge", "Si", "Ge", "Si", "Si", "Ge", "Ge", "Ge", "Si", "Si", "Si", "Ge", "Si", "Ge", "Si", "Ge", "Si", "Ge", "Cl", "Cl", "Cl", "Cl", "H", "H", "Cl", "Cl"], "positions": [[8.3, 5.533, 2.959], [0.0, 8.3, 2.959], [8.3, 0.0, 2.959], [0.0, 2.767, 2.959], [2.767, 5.533, 2.959], [5.533, 8.3, 2.959], [2.767, 0.0, 2.959], [5.533, 2.767, 2.959], [9.683, 4.15, 4.343], [1.383, 6.917, 4.343], [9.683, 9.683, 4.343], [1.383, 1.383, 4.343], [4.15, 4.15, 4.343], [6.917, 6.917, 4.343], [4.15, 9.683, 4.343], [6.917, 1.383, 4.343], [7.483, 4.721, 2.046], [9.133, 6.326, 2.044], [0.831, 9.102, 2.049], [10.237, 7.505, 2.044], [7.467, 10.225, 2.018], [9.121, 0.841, 2.006], [10.257, 1.954, 2.036], [0.807, 3.582, 2.037], [3.584, 6.371, 2.0], [1.93, 4.685, 2.029], [6.342, 9.119, 2.042], [4.724, 7.488, 2.036], [1.928, 10.234, 2.017], [3.598, 0.842, 2.015], [6.372, 3.599, 2.017], [4.704, 1.916, 2.021], [0.05, 5.515, 5.702], [2.755, 8.277, 5.745], [11.067, 0.045, 5.762], [2.724, 2.806, 5.672], [5.536, 5.533, 5.722], [8.258, 8.3, 5.685], [5.547, 11.049, 5.714], [8.334, 2.74, 5.79], [1.365, 4.125, 7.125], [4.165, 6.917, 7.224], [1.4, 9.704, 7.062], [4.116, 1.386, 6.99], [6.938, 4.166, 7.065], [9.662, 6.9, 6.99], [6.905, 9.666, 7.16], [9.718, 1.398, 7.233], [2.728, 5.482, 8.606], [5.545, 8.307, 8.639], [2.766, 11.057, 8.372], [5.531, 2.784, 8.371], [8.277, 5.543, 8.373], [11.048, 8.332, 8.37], [8.339, 11.051, 8.628], [0.044, 2.765, 8.576], [4.204, 4.072, 9.961], [6.993, 6.855, 9.854], [4.103, 9.773, 9.84], [6.825, 1.416, 9.92], [9.654, 4.236, 9.86], [1.284, 6.965, 9.915], [9.758, 9.604, 9.922], [1.46, 1.303, 9.833], [6.04, 5.1, 11.108], [8.792, 7.787, 11.155], [4.996, 0.459, 11.122], [7.758, 3.327, 11.118], [10.527, 6.056, 11.146], [2.245, 8.88, 11.079], [0.482, 10.612, 11.062], [3.253, 2.179, 11.18], [5.563, -0.13, 13.011], [2.749, 8.403, 13.141], [-0.01, 5.496, 13.053], [0.024, 11.154, 12.994], [2.838, 2.516, 12.622], [8.378, 8.151, 12.59], [8.263, 2.85, 13.179], [5.598, 5.65, 13.04]], "held_atoms": [0, 1, 2, 3, 4, 5, 6, 7, 8, 9, 10, 11, 12, 13, 14, 15, 16, 17, 18, 19, 20, 21, 22, 23, 24, 25, 26, 27, 28, 29, 30, 31], "kicked_atoms": [67, 78], "direction_of_the_kick": [0, 0, 1], "moves_of_over_0.2_Å_by_the_end_of_the_trial_at_7.038_eV": {"Ge 43": [0.11, 0.03, 0.18], "Ge 45": [-0.05, -0.1, 0.17], "Ge 48": [0.08, -0.05, 0.25], "Ge 51": [0.11, 0.11, 0.27], "Si 52": [-0.07, -0.09, 0.18], "Ge 56": [0.15, 0.11, 0.35], "Si 58": [0.1, 0.07, 0.2], "Ge 59": [0.47, 0.29, 0.15], "Ge 60": [-0.25, -0.37, 0.05], "Ge 61": [-0.07, -0.18, 0.18], "Si 64": [-0.15, 0.36, 0.45], "Si 66": [0.3, 0.2, 0.13], "Ge 67": [0.05, -0.33, 4.27], "Si 68": [-0.17, -0.29, 0.08], "Cl 72": [0.0, 0.23, 0.24], "Cl 73": [-0.48, 0.46, 0.29], "Cl 74": [-0.23, -0.02, 0.18], "H 76": [0.07, -0.15, 0.18], "H 77": [0.08, -0.14, 0.18], "Cl 78": [-1.36, 1.46, 3.82], "Cl 79": [-0.85, 0.86, -0.13]}}, "run_times": ["r²SCAN relaxation in VASP (80 atoms): 321 s on 32 vCPUs (AMD EPYC).", "single point in VASP (r²SCAN), 7 runs (78 to 80 atoms): 115 to 758 s each on 32 vCPUs (AMD EPYC, Intel Xeon).", "single points of a free atom or molecule in VASP, in several spin states (r²SCAN), 4 runs (2 atoms): 67 to 103 s each on 16 vCPUs (AMD EPYC, Intel Xeon).", "a leg of a r²SCAN trajectory in VASP, 6 runs (80 atoms): 2,684 to 4,631 s each on 32 vCPUs (AMD EPYC, Intel Xeon).", "single points in VASP (r²SCAN, r²SCAN+rVV10, PBEsol, RPBE), 2 runs (78 to 80 atoms): 313 to 508 s each on 32 vCPUs (AMD EPYC).", "single points of a free atom or molecule in VASP, in several spin states (r²SCAN, r²SCAN+rVV10, PBEsol, RPBE) (2 atoms): 93 s on 16 vCPUs (AMD EPYC).", "r²SCAN single point in VASP, with Bader's charges by critic2 (80 atoms): 118 s on 32 vCPUs (AMD EPYC).", "single points in VASP (r²SCAN, HSE06), 2 runs (78 to 80 atoms): 878 to 2,506 s each on 32 vCPUs (AMD EPYC, Intel Xeon).", "single points of a free atom or molecule in VASP, in several spin states (r²SCAN, HSE06) (2 atoms): 161 s on 16 vCPUs (AMD EPYC)."]}